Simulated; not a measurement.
{"formula": "La2ZnVO6", "space_group": "P2_1/c", "property": "effective masses", "method": {"name": "r²SCAN+U without spin–orbit coupling or phonons, as the bare bands' conductivity masses, averaged over each edge's carriers at 300 K", "program": "The DFT code and BoltzTraP2 26.3.1"}, "notes": ["A carrier's mass is the harmonic mean over directions.", "The distance to the next band is the least at one k-point, among the states within 0.1 eV of the edge.", "The masses are averaged over magnetic domains.", "The moments are held in their order, which a real crystal may have lost at 300 K. Another order, even of nearly the same energy, can halve or double a heavy mass.", "These masses can depend strongly on the U, and with the same U two codes differed by a quarter in one of our tests. Real carriers in such a crystal may hop as small polarons, which are left out.", "The remaining notes are on the crystal's structure and ground state.", "r²SCAN+U can choose the wrong magnetic order, or give one to a crystal that really has none.", "A U can give moments to a compound with one d electron that really has none, as it does the metal SrVO₃, and VO₂, whose ions really pair."], "caution": "Some of these results are doubtful; see the notes after them.", "structure": {"cell": {"a": 5.573, "b": 5.636, "c": 9.528, "beta": 125.62}, "sites": [["La", "4e", 0.2385, 0.0376, 0.7495], ["Zn", "2a", 0, 0, 0], ["V", "2d", 0.5, 0, 0.5], ["O", "4e", 0.1792, 0.2063, 0.4587], ["O", "4e", 0.2502, 0.7199, 0.4561], ["O", "4e", 0.342, 0.015, 0.2651]], "relaxed_in": "r²SCAN+U (U = 1 eV on V)", "starting_structure": "a calculated one from the Alexandria database"}, "values": {"electron_mass_mₑ": 12, "electron_masses_by_direction_mₑ": {"at 17° from c": 9.2, "along b": 14, "at 17° from the normal to the bc plane": 16}, "electron_density_of_states_mass_mₑ": 11, "effective_density_of_conduction_states_at_300_K_per_cm3": 9.7e+20, "distance_to_the_next_conduction_band_of_its_spin_eV": 0.0, "hole_mass_mₑ": 10, "hole_masses_by_direction_mₑ": {"at 20° from the normal to the bc plane": 7.3, "along b": 9.5, "at 20° from c": 19}, "hole_density_of_states_mass_mₑ": 10, "effective_density_of_valence_states_at_300_K_per_cm3": 8.5e+20, "distance_to_the_next_valence_band_of_its_spin_eV": 0.0}, "ground_state": {"method": "r²SCAN+U", "program": "dft", "energy_above_hull_meV_per_atom": 1, "magnetic_order": "antiferromagnetic"}, "notes_on_the_results": {"notes": ["The gap of these bands, 1.30 eV, is well under HSE06's, 2.89, but HSE06 can overstate the gaps of such compounds, so either may be the nearer.", "The magnetic cell is twice as large as the crystal's primitive cell. That folds the bands, so the next band can be the same one, brought from another wavevector."], "on_the_method": {"known_error": "We have no test on magnets or on bands as narrow as its electrons' and holes', whose masses depend strongly on the functional and the U, and whose real carriers often hop as small polarons."}}, "run_times": {"this_property": ["r²SCAN+U single point with band energies, 5 runs (40 atoms, 96 k-points, spin-polarised): from 77 s (bands at 56 k-points) to 5.2 min (bands at 320 k-points) on 16 vCPUs (AMD EPYC), summing to 16 min.", "BoltzTraP2, band interpolation and Boltzmann transport (40 atoms, 12 bands, 400 irreducible k-points): 7 s on 4 vCPUs (AMD EPYC).", "Together these used 4.4 vCPU-hours."]}}